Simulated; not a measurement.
{"formula": "Zn(NH3)CO3", "space_group": "Pna2_1", "property": "point defect", "of": {"defect": "Si on N's site"}, "method": {"name": "r²SCAN+rVV10 supercell at one k-point, searched from several starting structures in PBEsol, corrected for its size, and set against HSE06's band edges", "program": "VASP 6.6.1, with our DFT code for the band edges and the permittivity, and pydefect 0.10.1 for the correction", "known_error": "Twenty-four acceptors' levels were 0.26 eV from measured ones on average, and mostly too deep; formation energies were 0.5 eV off for Schottky and Frenkel pairs, nearly all in halides, and a like calculation of neutral oxygen vacancies was 0.8 eV off."}, "notes": ["Charges from +3 to −1 were calculated, in a supercell of 72 atoms whose images lie 9.2 Å apart. There, at one mean-value k-point, away from Γ, VASP relaxed 14 defect structures with PBEsol, and then, with r²SCAN+rVV10, the best at each charge that the defect held. A relaxation stops, often at its first step in the second functional, once it is predicted to gain under 4 meV more in the first or 8 meV in the second, and that gain is counted. One that runs out of steps may have up to 50 meV left. The size correction (after Kumagai and Oba) uses a static permittivity of 4.5 to 5.2 by axis.", "Only the nearest neighbours are listed, so longer bonds may be left out.", "The remaining notes are on the crystal's structure and ground state.", "The gap in r²SCAN+rVV10 is typically 20 to 30% too narrow, by our tests."], "caution": "Some of these results are doubtful; see the notes after them.", "structure": {"cell": {"a": 9.197, "b": 7.544, "c": 5.256}, "sites": [["Zn", "4a", 0.1426, 0.1825, 0], ["C", "4a", 0.122, 0.8616, 0.2578], ["O", "4a", 0.0148, 0.1065, 0.7241], ["O", "4a", 0.1606, 0.7188, 0.3731], ["O", "4a", 0.218, 0.9687, 0.1745], ["N", "4a", 0.0607, 0.3455, 0.2605], ["H", "4a", 0.0446, 0.6304, 0.7112], ["H", "4a", 0.0612, 0.2818, 0.4321], ["H", "4a", 0.11, 0.4654, 0.2861]], "relaxed_in": "r²SCAN+rVV10", "starting_structure": "a calculated one from the Materials Project"}, "values": {"stable_charges": null, "transition_levels": null, "formation_energy_with_fermi_level_at_valence_band_top_eV": null, "formation_energy_with_fermi_level_in_mid_gap_eV": null}, "ground_state": {"method": "r²SCAN+rVV10", "program": "our DFT code", "energy_above_hull_meV_per_atom": 3, "magnetic_order": "none"}, "notes_on_the_results": {"notes": ["The band edges are HSE06's, by our DFT code, 5.8 eV apart. Aligned by the mean electrostatic potential, HSE06's valence-band top lies 0.92 eV below r²SCAN+rVV10's, and its conduction-band bottom 0.55 eV above r²SCAN+rVV10's, whose gap is 4.33 eV with the supercell's settings. Unless it is said below, a deep level stays put while those edges move, so its depth changes by that edge's shift.", "The defect's levels aren't settled, since at a charge of +3, +2 and +1 the whole cell rearranged. Started from the same rearrangement, the perfect supercell gains nothing that matters in PBEsol, so the rearrangement is the defect's own, and reaches too far for this cell.", "The study goes on without counting those runs of the defect, so none of the numbers below is settled. That leaves no calculated state at a charge of +3 and +2, though one there may be stable. It may lie far lower, so any formation energy below may be far too high, and any charge beyond those that were calculated is a guess. As the Fermi level rises through the gap, the defect's charge goes from +1 to −1. (+1/−1) lies 2.75 eV above the valence-band top and 3.05 eV below the conduction-band bottom. It takes more than one electron at once, but there the charge 0 lies 0.08 eV higher with its hole self-trapped (and its self-interaction taken out), so near that a negative U isn't shown. A missing state could only deepen the acceptor level.", "At a charge of −1, it has 3 H at 1.49 Å, where N had 3 H at 1.02 Å, and lies 0.6 Å off the site, and 3 H atoms have moved 1.0 to 1.3 Å off their sites. At a charge of +1, it has 2 H at 1.47 Å, where N had 3 H at 1.02 Å (of which 1 H is now 3.02 Å away), and lies 0.9 Å off the site, and 3 H atoms have moved 1.2 to 1.5 Å off their sites.", "Formation energy, not settled: 7.76 eV with the Fermi level in mid-gap (5.17 eV at the valence-band top and 4.86 eV at the conduction-band bottom), with chemical potentials, counted from the elements at 0 K, of −4.58 eV for Si and −0.34 eV for N, in equilibrium with elemental C, solid ZnO from the Materials Project, solid ZnCO₃ from the Materials Project, solid NH₄CH₂O₂N from the Materials Project, solid Zn₂SiO₄ from the Materials Project and solid (NH₄)₂CO₃·H₂O from OQMD. By these energies the crystal can't form from H₂, N₂ and O₂ at 1000 K and 1 bar (−0.71 eV for H, −1.03 eV for N and −1.10 eV for O), so, of the growths that its competing phases allow, the one that needs the least of those gases is taken, whether or not it is the best. These energies put the crystal 3 meV per atom above its competing phases of other formulas, which is within the functional's error, so it is taken as level with them, which narrows the chemical potentials' range or fixes them.", "At a charge of 0 the defect can capture an electron from the conduction-band bottom, which frees 3.14 eV. Its luminescence isn't settled, since its levels aren't, so these numbers are only for information. The atoms then move, by 6.1 amu^½ Å in mass-weighted distance, and give 1.36 eV to phonons, so the emission peaks at 1.77 eV. Of that relaxation, 0.41 eV is the correction for the cell's size, mostly for the ions' polarisation beyond it. The motion and its forces are only those within the cell. By the forces that set off that motion, the phonons' mean energy is 72 meV, and so the Huang–Rhys factor is 19. That makes the band 0.74 eV wide at half its height in the cold, and 0.79 eV at 300 K. The two states' parabolas cross 0.58 eV up, which is the classical barrier to capture without light. Any error in HSE06's gap passes into these energies. This capture is at the level (0/−1), 2.66 eV above the valence-band top and 3.14 eV below the conduction-band bottom. That isn't among the levels above, since the state at a charge of 0 misses being stable by 0.08 eV where it comes nearest. In that state the hole traps itself. 34% of its orbital is on one Si, with 31% on one Zn nearby. The Si's 3 bonds to H, of 1.49 Å, shorten by 0.02 Å, and its bond to Zn, of 2.31 Å, lengthens by 0.15 Å. The Si moves 0.22 Å relative to those neighbours.", "At a charge of +3, +2 and +1 at least one starting structure didn't settle, or rearranged the whole cell, and is left out.", "These further numbers aren't settled. States at a charge of +3, +2 and +1 aren't counted, since the whole cell rearranged. If they are counted, then by r²SCAN+rVV10's own states, at +3, +2, +1, 0 and −1, without the trapped one, (+3/+1) lies 1.26 eV above the valence-band top, (+1/−1) lies 2.73 eV below the conduction-band bottom and the uncounted state at a charge of +2 misses being stable by 1.00 eV. The formation energy in mid-gap is then 7.42 eV, under the conditions of growth that favour the defect most."]}, "run_times": {"this_property": ["Our DFT code, r²SCAN single point (36 atoms, 45 k-points): 16 s on 4 vCPUs (AMD EPYC).", "Our DFT code, r²SCAN single point (36 atoms, 120 k-points): 16 s on 16 vCPUs (AMD EPYC).", "Our DFT code, r²SCAN single point with band energies (36 atoms, 45 k-points, bands at 54 k-points): 19 s on 16 vCPUs (AMD EPYC).", "Our DFT code, r²SCAN single point with band energies (36 atoms, 45 k-points, bands at 4 k-points): 25 s on 4 vCPUs (AMD EPYC).", "Our DFT code, HSE06 single point (36 atoms, 18 k-points): 58 s on 16 vCPUs (AMD EPYC).", "Our DFT code, r²SCAN single point with band energies (36 atoms, 64 k-points, bands at 4 k-points): 11 s on 16 vCPUs (AMD EPYC).", "Our DFT code, r²SCAN DFPT Γ-point phonons, permittivity and Born charges with their ground state (36 atoms, 45 k-points, further k-points of its own for the field's response): 84 s on 16 vCPUs (AMD EPYC).", "pydefect, finite-size charge corrections, 26 runs: 2 to 4 s each on 4 vCPUs, summing to 60 s.", "Its runs, timed or not, include those on the perfect crystal, and any on an element, but not those behind its hull of competing phases."]}}